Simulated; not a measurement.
{"formula": "Ce3PuO4Cl4", "space_group": "P4mm", "property": "a calculation that gave no result", "of": {"calculation": "an absorption spectrum", "settings": {"gap": "HSE06", "wavelength": 589, "thickness": 500}}, "method": {"name": "an absorption spectrum, for the crystal as relaxed in r²SCAN+U (U = 1 eV on Ce)", "program": "dft"}, "notes": ["The remaining notes are on the crystal's structure and ground state.", "A partly filled 5f shell has several states in r²SCAN, and a calculation can end in one that is up to 0.1 eV per atom above the lowest, with another gap and another ranking of the magnetic orders.", "r²SCAN puts the filled 5f levels of plutonium too high and the empty ones too low, so the real gap may be much wider than r²SCAN's, as it was by 1.5 to 2 eV in our tests of three dioxides.", "r²SCAN+U can choose the wrong magnetic order, or give one to a crystal that really has none."], "caution": "The crystal's structure or ground state is in some doubt; see the notes after the results.", "structure": {"cell": {"a": 4.061, "c": 13.776}, "sites": [["Ce", "1a", 0, 0, 0], ["Ce", "1a", 0, 0, 0.4969], ["Ce", "1b", 0.5, 0.5, 0.672], ["Pu", "1b", 0.5, 0.5, 0.1737], ["O", "2c", 0.5, 0, 0.0873], ["O", "2c", 0.5, 0, 0.5843], ["Cl", "1a", 0, 0, 0.2685], ["Cl", "1a", 0, 0, 0.7693], ["Cl", "1b", 0.5, 0.5, 0.3987], ["Cl", "1b", 0.5, 0.5, 0.9023]], "relaxed_in": "r²SCAN+U (U = 1 eV on Ce)", "starting_structure": "a calculated one, made by putting other elements into a structure from the Materials Project or the Crystallography Open Database and relaxing it with the learned potential PET-OMat"}, "ground_state": {"method": "r²SCAN+U", "program": "dft", "energy_above_hull_meV_per_atom": 1, "magnetic_order": "ferromagnetic", "kind_of_order_is_decided_in_this_method": false}, "notes_on_the_results": {"notes": ["The electrons settled in another state when the spectrum was calculated.", "The remaining notes are on the crystal's structure and ground state.", "The ground state's moments on plutonium are the spins alone, without the orbital moments that spin–orbit coupling brings. The real moments on plutonium, and their order, may be quite different, or they may vanish.", "The magnetic order is undecided, since the lowest states are too close to rank with confidence.", "A distortion to a lower symmetry strains the crystal by up to 0.3% and shifts atoms by up to 0.03 Å, which is averaged out in the structure that is given."]}, "run_times": {"this_calculation": ["HSE06 single point with band energies, with its SCF unconverged, 2 runs (12 atoms, 36 k-points, bands at 7 k-points, spin-polarised): 76 s to 2.2 min each on 16 vCPUs (Intel Xeon).", "PBEsol+U single point, 2 runs (12 atoms, 12 k-points, spin-polarised): 25 s to 3.7 min each on 4 vCPUs (Intel Xeon).", "PBEsol+U search for the lowest filling of the orbitals (12 atoms, 12 k-points, spin-polarised, light settings): 6.3 min on 4 vCPUs (Intel Xeon).", "HSE06 single point with band energies (12 atoms, 36 k-points, bands at 7 k-points, spin-polarised): 46 min on 16 vCPUs (Intel Xeon).", "r²SCAN+U single point with independent-particle optics, with its SCF unconverged (12 atoms, 168 k-points, 1 k-point for the optics, 66 empty bands, spin-polarised): 4.3 min on 16 vCPUs (Intel Xeon).", "r²SCAN+U single point with independent-particle optics (12 atoms, 168 k-points, 1 k-point for the optics, 66 empty bands, spin-polarised): 4.3 min on 16 vCPUs (Intel Xeon).", "Together these used 16 vCPU-hours."]}}